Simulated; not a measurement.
{"film": "amorphous In–Ga oxide (In:Ga = 2:1)", "defect": "an oxygen vacancy", "method": "Plane-wave PAW DFT in VASP 6.6.1, with the potentials In_d, Ga_d_GW, Zn, O and H, at 450 eV, in a periodic amorphous cell of about 72 metal atoms, made self-consistent at the one k-point (¼, ¼, ¼). Each run begins with a rough one in PBEsol, which in a charged cell gives a BRMIX warning, as it starts from neutral atoms. Every run is a single point at a structure that r²SCAN relaxed in our DFT code, in a cell that a learned potential had quenched. A defect's structure is a minimum from a search about one site. It needn't be the lowest there, nor its charge the stable one. The cell has one defect for about 100 O, and a uniform background cancels any charge. Its O are matched to the perfect film's by the least movement, which also names any vacant site, and a distance from the defect is from the nearest of that site and its H. r²SCAN and LAK are meta-GGAs, and HSE06 is a screened hybrid. A shift is a core electron's binding energy, as XPS sees it, less its element's mean in the perfect cell. An initial-state shift has no hole, and is that of the depth of r²SCAN's 1s level, for the metals too. A shift with the hole comes from the cost in total energy of taking an electron from one atom's O 1s, In 3d, Ga 2p or Zn 2p shell and out of the cell, while the valence electrons relax, without spin, and the atoms and the other core electrons are held. That cost less the 1s level's depth is set against its mean over eight O, or two atoms of that metal, drawn at random from the perfect cell, and the difference is added to the initial-state shift. A defect's cell is aligned with the perfect one on the levels of the half of the atoms that lie furthest from the defect. The atoms described are any hydroxyl's O, the nearest metal to any H on metal and, where electrons are trapped, the nearby metal or pair of metals whose spheres gain most s electrons in r²SCAN. Beside an H, those must also match the metals that hold the electrons in our DFT code. If that leaves no O or no metal, the most changed one is added, which is that within 4 Å whose 1s level the defect moves most, up or down. In, Ga and Zn count as bonded to O within 2.65, 2.35 and 2.5 Å, and to H within 2.45, 2.2 and 2.25, and H to O within 1.3.", "film's_making": "The film is modelled by 8 cubic, periodic and stoichiometric cells of 180 atoms, with no surface and no hydrogen of their own. A learned potential cooled each from a melt, at 10 K/ps from 1,900 to 700 K, at no pressure. r²SCAN relaxed the cells to zero pressure, though a cube keeps a shear stress of about 1 GPa, and aged them: it put a vacancy (neutral, and +2) or a proton at each O, or a hydride beside each metal atom, relaxed, undid that and relaxed again, and kept any form that was over 0.04 eV lower with no O–O or metal–metal bond. A wider search can still find lower ones. A sputtered or ALD film isn't made so, and its structure may differ.", "known_errors": "An initial-state shift can have the wrong sign beside a defect: in our first 450 or so defects, r²SCAN's hole added 0.4 to 1.0 eV at a hydroxyl, and took 0.3 to 1.0 eV from a metal with trapped electrons, 0.2 ± 0.1 from a hydride's metal and 0.1 ± 0.2 from an O beside a vacancy. Beside a charged defect that was alone, with no free carriers, the shifts would be roughly 0.2 eV higher for each positive charge and lower for each negative one, which can be 100% of them, and that isn't added. The few drawn atoms leave the zero of the shifts with a hole unsure by about 0.04 eV, or 8% of a shift of 0.5 eV. In five defects' cells, a cutoff of 600 eV or four k-points moved r²SCAN's shifts by at most 0.01 eV, or 2% of their mean size. Between gases, such shifts were within about 5% of those of PySCF with all electrons, though each metal had only two or three gases. No larger cell was tried, and no second code has repeated a film.", "lab_check": "Against hydroxyls' measured O 1s shifts in eight crystalline hydroxides and oxyhydroxides, r²SCAN's were 14% (0.16 eV) off on average, mostly too small, which passes our bar of 25%. LAK's and HSE06's were 12% off. In amorphous InGaZnO₄, ZnGa₂O₄ and ZnAl₂O₄, seven separations of O 1s from a metal's line, less the same in that metal's own oxide, were 92% (0.23 eV) off in r²SCAN, which misses that bar, though the sources themselves scatter by 0.1 to 0.3 eV. The shifts of metal–metal bonds in GaSe and InSe had the right sign and were 33% too small, but are too few for a test. No shift at a vacancy or a hydride was checked.", "series": "XPS shifts: oxygen vacancies in amorphous In–Ga oxide (In:Ga = 2:1)", "cell": {"name": "cell 3, site 110", "atoms_with_no_defect": "In48 Ga24 O108", "side_Å": 13.19, "film's_density_g/cm³": 6.44}, "charge": "+2", "metals_about_the_vacant_site_in_the_perfect_film": "In4", "atoms_within_4_Å_of_the_defect_or_described_below,_by_their_numbers_in_this_cell,_xyz_in_Å": "the vacant site: 0.00 0.00 0.00; O 83: -1.10 1.39 -0.20; In 36: 0.03 0.48 -2.09; In 30: -0.95 -1.94 0.30; O 93: 1.86 0.36 -1.25; O 128: 1.60 0.26 1.73; In 4: -0.14 1.64 1.76; O 177: 0.98 -2.37 -0.38; In 31: 2.49 -0.98 0.21; O 127: -2.54 -0.81 0.92; O 82: -0.80 -1.60 -2.21; In 9: -3.07 0.54 -0.64; Ga 66: -0.68 3.19 -0.76; O 124: -0.32 -2.39 2.33; O 168: -2.03 0.63 -2.63; O 142: 0.79 3.25 0.54; O 126: 0.46 2.67 -2.14; O 176: -0.70 0.40 3.38; In 27: 2.29 2.55 -0.95; Ga 65: 0.68 -2.83 -2.18; In 23: 0.94 -0.83 3.52", "about_this_form": ["A wider search in r²SCAN has since found a lower form at this site and charge."], "atoms": [{"line": "O 1s of atom 177", "is": "the most changed O within 4 Å", "neighbours_(and_how_many_O_each_metal_has)": "Ga at 1.88 Å (4 O), In at 2.09 Å (5 O), In at 2.13 Å (5 O)", "from_the_defect_Å": 2.59, "in_the_perfect_film": "Ga at 1.87 Å (5 O), In at 2.19 Å (5 O), In at 2.19 Å (6 O)", "moved_from_there_Å": 0.33, "initial-state_shift_in_r²SCAN_eV": 0.29, "of_which_the_change_from_the_perfect_film_eV": 0.69, "shift_with_the_hole_eV": {"r²SCAN": 0.34, "LAK": 0.37, "HSE06": 0.36}}, {"line": "In 3d of atom 30", "is": "the most changed metal within 4 Å", "neighbours": "O at 2.04, 2.06, 2.09, 2.17 and 2.54 Å; nearest metal Ga at 3.10 Å", "from_the_defect_Å": 2.18, "in_the_perfect_film": "O at 2.09, 2.09, 2.19, 2.19 and 2.21 Å; nearest metal Ga at 3.25 Å", "moved_from_there_Å": 0.09, "initial-state_shift_in_r²SCAN_eV": 0.42, "of_which_the_change_from_the_perfect_film_eV": 0.51, "shift_with_the_hole_eV": {"r²SCAN": 0.33, "LAK": 0.36, "HSE06": 0.39}}], "other_atoms_within_4_Å": {"columns": "the atom (and its neighbours), its distance from the defect in Å, its initial-state shift in r²SCAN, and the change in that from the perfect film, in eV", "rows": ["O 83 (In3Ga) 1.79 0.36 0.54", "In 36 (6 O) 2.15 -0.01 0.23", "O 93 (In3, was In3Ga) 2.27 -0.56 -0.28", "O 128 (In4) 2.38 0.12 0.37", "In 4 (6 O, was 7 O) 2.41 -0.09 -0.06", "In 31 (5 O, was 6 O) 2.68 -0.30 -0.18", "O 127 (In2Ga) 2.82 0.03 0.23", "O 82 (In2Ga2, was InGa2) 2.85 0.51 0.58", "In 9 (6 O, was 5 O) 3.18 -0.16 0.00", "Ga 66 (5 O) 3.35 0.10 0.06", "O 124 (In3Ga) 3.35 0.64 0.10", "O 168 (In3Ga) 3.38 0.54 -0.07", "O 142 (In3Ga) 3.39 -0.18 -0.20", "O 126 (In3Ga) 3.45 -0.05 -0.39", "O 176 (In3) 3.47 -0.62 0.07", "In 27 (6 O, was 5 O) 3.56 -0.39 -0.49", "Ga 65 (4 O, was 5 O) 3.64 0.31 0.32", "In 23 (6 O) 3.74 -0.02 0.06"]}, "initial-state_shifts_in_r²SCAN_of_the_cell's_107_O": {"mean_change_from_the_perfect_film_of_the_11_within_4_Å_eV": 0.15, "greatest_eV": {"here": 1.11, "at_the_same_sites_in_the_perfect_film": 1.18}, "number_over_+0.8_eV": {"here": 4, "at_the_same_sites_in_the_perfect_film": 4}}, "rough_addition_to_the_shifts_beside_the_defect_if_it_were_alone,_with_no_background_or_free_carriers,_as_a_point_charge_in_the_film's_calculated_static_permittivity_eV": 0.34, "mean_seconds_for_one_hole_on_16_vCPUs,_with_the_last_two_starting_from_r²SCAN's_orbitals": {"the start in PBEsol": 260, "r²SCAN": 467, "LAK": 682, "HSE06": 3041}, "run_times": ["r²SCAN ground state, with core levels and field gradients, in VASP, 2 runs (179 to 180 atoms): 624 to 1,109 s each on 16 vCPUs (AMD EPYC).", "single points with a core hole in r²SCAN, then LAK, then HSE06, in VASP, 2 runs (179 atoms): 4,204 to 4,699 s each on 16 vCPUs (AMD EPYC).", "LAK ground state, with core levels and field gradients, in VASP (179 atoms): 828 s on 16 vCPUs (AMD EPYC).", "HSE06 ground state, with core levels and field gradients, in VASP (179 atoms): 2,951 s on 16 vCPUs (AMD EPYC)."]}